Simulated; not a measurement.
{"material": "amorphous SiO₂/largely crystalline HfO₂ with an oxide layer of 50% Nb and 50% Sc", "family": "dipole layers between amorphous silica and largely crystalline hafnia", "design": {"dopant": "Sc", "codopant": "Nb", "share": 50}, "added_cations_1e14_per_cm2": {"Nb": 3.63, "Sc": 3.63}, "method": "Learned potentials made this structure. NEP89 quenched the two films, and PET-MAD relaxed them, and then, with every mass set to 25 u, melted the middle of the stack at 5000 K, held it at 3200 K for 4.5 ps, cooled it to 1400 K in 9 ps and then to 100 K, and relaxed it. r²SCAN at 500 eV (PAW, Γ point, dipole correction) then relaxed it for up to 12 steps, towards 0.12 eV/Å. Atoms tagged 0 stayed where the potentials put them, and those tagged 2 moved as one body. The undoped stacks' and crystalline oxides' values were calculated beforehand in the DFT code, with the same PAW files. A threshold shift is the vacuum step of a blank, which is the same stack with a layer of HfO₂, less this stack's.", "check_against_measurements": "This method missed its check: for six elements, differences between mean shifts were 0.32 V off, where 0.25 was allowed and predicting no change gives 0.44. That supports a large change's direction, and not its size. The other quantities are unchecked. No measured shift was compared for Nb. Measured with Sc alone, in other stacks: −0.05 V for a whole film of its oxide, with fixed charge taken out (Adachi et al., ECS Transactions 11(4), 157, 2007).", "limits": "There is no silicon channel, gate metal or fixed charge, and the layer was put at the interface by hand. The potentials have no explicit long-range electrostatics. PET-MAD's energies favour large dipoles more than r²SCAN's do, so it probably exaggerates differences between layers. The slab's free faces can set its gap. The melt's height is fixed by an assumed volume for each oxide, which the added thickness mostly repeats.", "note": "This is one small glass. Its step scatters from glass to glass by 0.6 to 1.2 V, depending on the layer, so only the mean of many is a prediction. A state's shares are as the DFT code divides it among the atoms, and another division would give other shares.", "zero_of_the_shifts": "The blank only adds HfO₂ to HfO₂, which should shift nothing, yet its vacuum step lies 0.26 ± 0.05 V from that of the stack with no layer, for an unknown cause. So the zero of these shifts is unsure by about that much, and those from the blank were mostly more negative than the measured ones. This layer's mean shift is negative from the blank and positive from the stack with no layer, so the calculation doesn't show which way it moves a threshold.", "threshold_shift_of_all_cells_V": {"mean": -0.1, "standard_error": 0.065, "cells": 128, "mean_from_the_stack_with_no_layer": 0.164}, "r2SCAN": {"vacuum_step_hafnia_less_silica_eV": -1.658, "slab_gap_eV": 4.063, "highest_filled_state_shares": {"O": 0.95, "Si": 0.03, "Hf": 0.0, "Nb": 0.01, "Sc": 0.01}, "lowest_empty_state_shares": {"O": 0.33, "Si": 0.02, "Hf": 0.04, "Nb": 0.6, "Sc": 0.0}, "threshold_shift_V": -0.119, "largest_force_left_eV_per_angstrom": 0.109, "dopants": {"Nb": {"effective_coordination_number": 4.18, "oxygen_bond_angstrom": 1.885, "share_of_its_oxygens_on_Si": 0.44, "share_of_its_oxygens_on_Hf": 0.44}, "Sc": {"effective_coordination_number": 4.89, "oxygen_bond_angstrom": 2.07, "share_of_its_oxygens_on_Si": 0.32, "share_of_its_oxygens_on_Hf": 0.58}}, "Si_O_Si_bridges": 41, "oxygens_on_one_Si": 14, "O_O_bonds": 0}, "structure_from_the_learned_potentials": {"cell_angstrom": [10.5, 10.5, 30.0], "elements": "O O Si O Si Si Si O O O O Si O O O O O O O Si O Si O Si O Si Si O O Si O Si O O O O O Si O O Si O Si Si O O Si O O O O Si Si O O O Si O Si O O O O O O O O Si O Si Si O O O O O Hf O O Hf Hf Hf O O Hf O O O O O Hf O O Hf Hf Hf Hf O O O O O Hf O Hf O O O Hf O O O O O O O Hf Hf Hf Hf Hf O Hf Hf O O O O O O Hf O O Hf O O O Hf O O Hf O O O O O O O Nb Sc O Nb Sc O O O O Sc O Nb O Nb Sc O O O O O", "tags": "101011100100100101101010100100100100001110111010000001001110011101100010112121111111211222211212121111211221211222221111112121111111211112211111111111111111111111111111", "positions_angstrom": [[3.407, 1.401, 10.237], [4.858, 1.587, 7.811], [5.108, 7.015, 9.69], [4.294, 5.002, 6.89], [0.556, 3.967, 11.472], [2.494, 1.814, 11.517], [0.004, 1.544, 12.785], [9.667, 4.363, 6.294], [8.791, 8.791, 8.437], [1.022, 1.067, 11.587], [9.619, 6.216, 7.957], [8.195, 3.984, 6.915], [3.23, 6.139, 13.277], [8.882, 0.385, 5.343], [7.023, 5.058, 6.559], [10.244, 3.507, 10.142], [2.601, 3.229, 6.078], [3.163, 1.431, 12.96], [7.806, 2.642, 10.913], [2.325, 1.642, 6.179], [5.894, 5.983, 13.494], [7.65, 1.052, 6.188], [6.674, 8.582, 12.788], [9.894, 7.629, 8.694], [6.721, 0.198, 11.344], [5.708, 5.776, 7.146], [1.197, 8.036, 6.418], [6.593, 6.382, 16.044], [0.794, 8.129, 8.015], [0.125, 5.529, 6.864], [5.966, 8.315, 10.209], [8.999, 10.402, 8.443], [2.305, 1.253, 7.782], [4.636, 6.208, 11.031], [0.942, 1.291, 5.436], [7.701, 0.554, 7.74], [5.988, 5.991, 8.734], [3.509, 1.893, 8.689], [9.04, 0.875, 12.608], [8.418, 7.203, 14.516], [4.581, 5.613, 12.547], [0.524, 9.231, 5.565], [5.871, 9.296, 11.535], [2.448, 1.708, 14.417], [1.917, 7.815, 11.453], [8.339, 3.732, 8.512], [0.484, 7.159, 11.48], [3.242, 3.494, 8.698], [4.696, 9.592, 7.255], [5.389, 7.23, 6.485], [7.774, 2.646, 6.136], [4.857, 0.524, 6.553], [4.173, 8.086, 7.162], [7.946, 4.641, 14.464], [3.883, 7.493, 8.656], [3.593, 0.827, 5.57], [8.892, 2.714, 9.697], [1.574, 8.969, 14.31], [8.087, 5.919, 15.459], [1.544, 5.079, 7.524], [6.196, 0.616, 5.655], [10.093, 8.024, 12.557], [2.096, 3.411, 11.417], [10.013, 7.337, 10.225], [0.556, 6.672, 5.797], [9.201, 1.068, 9.606], [10.343, 3.174, 12.715], [10.387, 0.167, 5.923], [2.803, 8.039, 6.302], [2.924, 4.26, 7.293], [7.612, 1.401, 11.965], [10.269, 0.291, 7.533], [7.255, 4.44, 18.271], [8.514, 0.969, 21.866], [6.101, 4.528, 22.834], [1.62, 7.976, 16.938], [1.826, 6.275, 23.81], [5.017, 6.287, 21.427], [0.769, 4.326, 16.447], [1.275, 6.17, 20.375], [3.413, 4.504, 18.074], [3.377, 7.668, 18.004], [3.108, 1.073, 20.003], [8.51, 7.966, 21.83], [9.511, 1.026, 23.588], [6.876, 9.305, 15.62], [9.875, 2.906, 18.838], [6.099, 1.028, 22.841], [8.297, 2.776, 23.935], [3.156, 8.026, 23.772], [6.989, 6.281, 22.215], [2.874, 0.762, 15.684], [5.849, 3.21, 15.594], [1.826, 9.772, 23.814], [4.079, 8.046, 21.903], [6.99, 2.777, 22.216], [1.543, 2.774, 20.155], [8.295, 6.27, 23.931], [4.49, 8.216, 14.57], [9.917, 6.274, 19.163], [7.663, 9.786, 20.22], [0.49, 1.079, 20.462], [9.513, 4.526, 23.575], [10.068, 9.753, 19.118], [6.677, 2.594, 17.422], [3.152, 1.024, 23.761], [0.075, 2.768, 22.872], [3.087, 8.091, 19.946], [6.99, 9.778, 22.219], [8.456, 4.626, 21.832], [2.563, 6.306, 21.968], [8.295, 9.772, 23.941], [0.074, 6.274, 22.875], [0.073, 9.772, 22.884], [6.099, 8.028, 22.842], [0.786, 4.521, 24.648], [4.106, 4.518, 21.932], [4.082, 1.023, 21.898], [6.768, 9.727, 17.519], [8.76, 4.521, 19.811], [1.35, 9.887, 16.212], [5.279, 8.363, 17.809], [9.511, 8.026, 23.584], [9.06, 8.122, 19.834], [3.154, 4.528, 23.76], [0.564, 8.057, 20.604], [2.99, 4.452, 20.154], [2.532, 9.788, 21.903], [4.699, 6.032, 18.584], [0.385, 1.068, 16.88], [6.597, 6.433, 18.155], [5.044, 9.775, 21.371], [0.786, 1.026, 24.657], [8.948, 0.932, 19.825], [6.861, 2.159, 13.205], [2.639, 3.245, 14.766], [0.342, 4.393, 20.611], [1.825, 2.773, 23.808], [0.785, 8.021, 24.656], [9.952, 9.226, 15.742], [1.566, 9.82, 19.986], [5.052, 2.777, 21.385], [7.469, 6.294, 20.112], [2.565, 2.736, 21.964], [7.871, 8.069, 18.15], [2.487, 9.947, 18.075], [0.596, 6.422, 14.954], [4.81, 4.001, 12.718], [6.323, 3.787, 13.945], [0.414, 6.255, 17.128], [8.563, 2.827, 16.374], [10.297, 7.993, 14.4], [2.284, 5.141, 14.865], [2.125, 2.825, 18.214], [5.453, 0.771, 17.418], [0.524, 5.543, 11.784], [0.818, 1.283, 14.19], [3.583, 1.264, 17.931], [9.006, 5.843, 16.741], [10.281, 2.789, 16.971], [3.296, 5.704, 16.427], [6.243, 7.922, 14.485], [3.04, 8.354, 12.974], [7.746, 2.726, 20.284], [4.79, 3.089, 18.085], [4.343, 9.424, 11.964], [1.959, 6.06, 18.526], [7.853, 0.962, 18.079]]}, "structure_after_r2SCAN": {"cell_angstrom": [10.5, 10.5, 30.0], "elements": "O O Si O Si Si Si O O O O Si O O O O O O O Si O Si O Si O Si Si O O Si O Si O O O O O Si O O Si O Si Si O O Si O O O O Si Si O O O Si O Si O O O O O O O O Si O Si Si O O O O O Hf O O Hf Hf Hf O O Hf O O O O O Hf O O Hf Hf Hf Hf O O O O O Hf O Hf O O O Hf O O O O O O O Hf Hf Hf Hf Hf O Hf Hf O O O O O O Hf O O Hf O O O Hf O O Hf O O O O O O O Nb Sc O Nb Sc O O O O Sc O Nb O Nb Sc O O O O O", "tags": "101011100100100101101010100100100100001110111010000001001110011101100010112121111111211222211212121111211221211222221111112121111111211112211111111111111111111111111111", "positions_angstrom": [[3.408, 1.382, 10.232], [4.858, 1.587, 7.811], [5.09, 6.988, 9.693], [4.294, 5.002, 6.89], [0.53, 3.895, 11.477], [2.478, 1.754, 11.51], [-0.028, 1.442, 12.733], [9.667, 4.363, 6.294], [8.791, 8.791, 8.437], [1.005, 1.006, 11.535], [9.619, 6.216, 7.957], [8.195, 3.984, 6.915], [3.186, 6.022, 13.267], [8.882, 0.385, 5.343], [7.023, 5.058, 6.559], [10.229, 3.464, 10.14], [2.601, 3.229, 6.078], [3.118, 1.331, 12.958], [7.767, 2.6, 10.894], [2.325, 1.642, 6.179], [5.84, 5.886, 13.469], [7.65, 1.052, 6.188], [6.652, 8.538, 12.819], [9.894, 7.629, 8.694], [6.678, 0.137, 11.313], [5.708, 5.776, 7.146], [1.197, 8.036, 6.418], [6.489, 6.233, 16.037], [0.794, 8.129, 8.015], [0.125, 5.529, 6.864], [5.958, 8.261, 10.234], [8.999, 10.402, 8.443], [2.305, 1.253, 7.782], [4.588, 6.162, 11.017], [0.942, 1.291, 5.436], [7.701, 0.554, 7.74], [5.988, 5.991, 8.734], [3.509, 1.893, 8.689], [9.008, 0.794, 12.532], [8.334, 7.061, 14.537], [4.537, 5.52, 12.517], [0.524, 9.231, 5.565], [5.848, 9.233, 11.557], [2.368, 1.564, 14.408], [1.876, 7.729, 11.486], [8.339, 3.732, 8.512], [0.442, 7.079, 11.488], [3.242, 3.494, 8.698], [4.696, 9.592, 7.255], [5.389, 7.23, 6.485], [7.774, 2.646, 6.136], [4.857, 0.524, 6.553], [4.173, 8.086, 7.162], [7.864, 4.5, 14.453], [3.883, 7.493, 8.656], [3.593, 0.827, 5.57], [8.868, 2.694, 9.691], [1.503, 8.796, 14.328], [7.985, 5.767, 15.461], [1.544, 5.079, 7.524], [6.196, 0.616, 5.655], [10.019, 7.909, 12.564], [2.073, 3.352, 11.433], [10.01, 7.304, 10.218], [0.556, 6.672, 5.797], [9.193, 1.054, 9.61], [10.324, 3.078, 12.708], [10.387, 0.167, 5.923], [2.803, 8.039, 6.302], [2.924, 4.26, 7.293], [7.577, 1.337, 11.924], [10.269, 0.291, 7.533], [7.094, 4.267, 18.263], [8.309, 0.794, 21.877], [5.898, 4.358, 22.842], [1.459, 7.828, 16.951], [1.624, 6.104, 23.819], [4.822, 6.119, 21.431], [0.618, 4.14, 16.461], [1.084, 5.996, 20.386], [3.218, 4.336, 18.056], [3.217, 7.497, 18.019], [2.933, 0.913, 20.018], [8.307, 7.798, 21.84], [9.309, 0.856, 23.597], [6.785, 9.16, 15.69], [9.702, 2.738, 18.85], [5.897, 0.857, 22.85], [8.095, 2.605, 23.944], [2.953, 7.856, 23.781], [6.786, 6.11, 22.224], [2.766, 0.6, 15.668], [5.732, 3.081, 15.548], [1.624, 9.601, 23.823], [3.88, 7.877, 21.916], [6.787, 2.607, 22.225], [1.381, 2.606, 20.164], [8.093, 6.1, 23.94], [4.444, 8.082, 14.573], [9.741, 6.095, 19.193], [7.464, 9.615, 20.215], [0.311, 0.923, 20.484], [9.31, 4.356, 23.584], [9.886, 9.59, 19.142], [6.512, 2.43, 17.385], [2.949, 0.854, 23.77], [-0.128, 2.598, 22.881], [2.914, 7.94, 19.952], [6.787, 9.608, 22.228], [8.261, 4.456, 21.844], [2.372, 6.133, 21.98], [8.092, 9.602, 23.95], [-0.129, 6.103, 22.884], [-0.129, 9.602, 22.892], [5.896, 7.858, 22.851], [0.584, 4.351, 24.657], [3.91, 4.349, 21.945], [3.887, 0.856, 21.918], [6.616, 9.561, 17.585], [8.583, 4.346, 19.825], [1.222, 9.747, 16.206], [5.108, 8.209, 17.839], [9.309, 7.856, 23.593], [8.883, 7.946, 19.851], [2.951, 4.358, 23.769], [0.385, 7.89, 20.619], [2.824, 4.272, 20.145], [2.336, 9.62, 21.916], [4.519, 5.859, 18.557], [0.24, 0.927, 16.84], [6.426, 6.25, 18.153], [4.849, 9.606, 21.381], [0.583, 0.856, 24.666], [8.77, 0.771, 19.843], [6.826, 2.062, 13.181], [2.537, 3.099, 14.775], [0.164, 4.212, 20.642], [1.623, 2.603, 23.817], [0.582, 7.85, 24.664], [9.842, 9.107, 15.694], [1.381, 9.66, 19.992], [4.861, 2.608, 21.391], [7.278, 6.108, 20.119], [2.384, 2.571, 21.983], [7.708, 7.882, 18.165], [2.297, 9.818, 18.086], [0.496, 6.249, 14.95], [4.759, 3.903, 12.642], [6.237, 3.677, 13.912], [0.299, 6.073, 17.111], [8.394, 2.652, 16.362], [10.222, 7.844, 14.4], [2.173, 5.001, 14.804], [1.955, 2.65, 18.222], [5.302, 0.617, 17.439], [0.475, 5.467, 11.804], [0.758, 1.124, 14.137], [3.427, 1.108, 17.94], [8.889, 5.654, 16.751], [10.105, 2.628, 16.981], [3.079, 5.562, 16.422], [6.201, 7.818, 14.49], [3.016, 8.248, 12.997], [7.554, 2.559, 20.3], [4.618, 2.949, 18.005], [4.318, 9.334, 11.987], [1.789, 5.903, 18.548], [7.702, 0.802, 18.098]]}, "run_times": ["melt and quench of 2 cells with the learned potential PET-MAD, 64 runs (168 atoms): 2,104 to 5,550 s each on 4 vCPUs (AMD EPYC, Intel Xeon).", "r²SCAN relaxation, 128 runs (168 atoms): 101 to 1,248 s each on 16 vCPUs (AMD EPYC, Intel Xeon).", "HSE06 single point, 4 runs (168 atoms): 422 to 907 s each on 16 vCPUs (AMD EPYC, Intel Xeon)."]}